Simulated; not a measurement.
{"formula": "Sr2Pd3CuGe4", "space_group": "P-4m2", "property": "phonon-limited electrical resistivity", "method": {"name": "Harmonic phonons and their coupling to the electrons by linear response in r²SCAN, without spin–orbit coupling, and then the Boltzmann equation, whose result our own script scales to the converged plasma energy", "program": "dft", "known_error": "In our tests it gave 0.35 to 1.6 times the measured resistivities of 37 compounds, and typically 0.85 times."}, "notes": ["The mesh of phonons stands for a supercell 12 Å wide. The electrons' smearing of 0.4 eV, with which the phonons were calculated, can hide a weak charge-density wave. For the sums over the Fermi surface, the phonons and their coupling were interpolated onto a much denser mesh.", "The resistivity that is given without an axis is the inverse of the conductivity's mean over directions, the mean free path is a mean too, and the plasma energy a root mean square.", "In our tests on 20 superconductors, λ in r²SCAN was typically 1.5 times the value inferred from experiment."], "caution": "Some of these results are doubtful; see the notes after them.", "values": {"resistivity_300K_microohm_cm": 34, "resistivity_by_axis_300K_microohm_cm": {"a": 35, "c": 33}, "resistivity_rise_300K_percent_per_K": 0.35, "resistivity_77K_microohm_cm": 6.9, "resistivity_of_8nm_wire_along_best_of_three_axes_300K_microohm_cm": 47, "current_weighted_mean_free_path_300K_nm": 4.3, "drude_lifetime_300K_fs": 6.0, "electronic_thermal_conductivity_by_wiedemann_franz_300K_W_per_m_K": 21, "plasma_energy_eV": 4.9, "plasma_energy_by_axis_eV": {"a": 5.0, "c": 4.7}, "root_mean_square_fermi_speed_1e6_m_per_s": 0.6, "states_of_both_spins_at_fermi_level_per_eV_per_atom": 0.5, "electron_phonon_coupling_lambda": 0.68, "transport_electron_phonon_coupling": 0.72, "phonon_energy_below_which_half_of_the_transport_coupling_lies_meV": 8.7, "phonon_energy_below_which_half_of_the_resistivity_at_77K_lies_meV": 7.6}, "structure": {"cell": {"a": 4.367, "c": 10.256}, "sites": [["Sr", "2g", 0, 0.5, 0.2531], ["Pd", "1a", 0, 0, 0], ["Pd", "1b", 0.5, 0.5, 0], ["Pd", "1c", 0.5, 0.5, 0.5], ["Cu", "1d", 0, 0, 0.5], ["Ge", "2g", 0, 0.5, 0.6201], ["Ge", "2g", 0, 0.5, 0.8771]], "relaxed_in": "r²SCAN", "starting_structure": "a calculated one, made by putting other elements into a structure from the Materials Project or the Crystallography Open Database and relaxing it with the learned potential PET-OMat"}, "ground_state": {"method": "r²SCAN", "program": "dft", "energy_above_hull_meV_per_atom": 8, "magnetic_order": "none"}, "notes_on_the_results": {"notes": ["In μΩ cm, the resistivity is 1207 times the transport coupling, λ_tr, over the square of the plasma energy in eV, times 0.98 for how fully 300 K excites the phonons, and times 0.97 for the rest: the current favours the states that scatter least, and the bands change within kT of the Fermi level. The rise with temperature and the value at 77 K are by Ziman's formula, which at 77 K lay 10 to 80% above the full Boltzmann equation in our tests.", "The wire is a square one along c, the best of three directions at right angles, whose walls scatter every electron diffusely. Wires in other directions may differ: in our two tests on cubic metals, they gave up to 7% more in NiAl, and about twice as much in ReO₃.", "The mean free path isn't scaled to the converged plasma energy, and its convergence with the mesh for the Fermi surface wasn't checked. With an eighth of the points on the mesh for the Fermi surface, the resistivity comes out within 1%, and the wire's differs by under 1%. The full mesh's density of states is within 3% of the converged one. The phonons' own mesh wasn't refined. At q = (0, 0, 0.5), q = (0.5, 0, 0.5) and q = (0.5, 0.5, 0.5) in the reciprocal axes of the cell that is given, where a distortion would double the primitive cell, the phonons are merely interpolated, so an instability there could be missed."]}, "run_times": {"this_property": ["r²SCAN single point, 2 runs (10 atoms): 15 s (64 k-points) and 41 s (432 k-points) on 4 vCPUs (Intel Xeon).", "r²SCAN relaxation (10 atoms, 196 k-points, 5 steps): 42 s on 4 vCPUs (Intel Xeon).", "r²SCAN relaxation (10 atoms, 432 k-points, 5 steps): 10 s on 16 vCPUs (AMD EPYC).", "r²SCAN DFPT electron–phonon coupling with its ground state, Boltzmann resistivity and Eliashberg equations (10 atoms, 216 k-points, 8-point q-mesh, 4,096-point fine k- and q-mesh): 28 min on 60 vCPUs (Intel Xeon).", "Together these used 28 vCPU-hours."]}}